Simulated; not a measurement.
{"formula": "NaPbB5O9", "space_group": "P2_1/c", "property": "point defect", "of": {"defect": "Fe on Na's site"}, "method": {"name": "HSE06 supercell at one k-point, with the atoms held where r²SCAN left them after a search in PBEsol, and corrected for its size", "program": "VASP 6.6.1, with our DFT code for the band gap and the permittivities, and pydefect 0.10.1 for the correction", "known_error": "Twelve levels of V to Ni in five semiconductors, none an oxide or halide, lay 0.2 eV too near the valence band on average and up to 0.75."}, "notes": ["Charges from +3 to −3 were calculated, in a supercell of 128 atoms whose images lie 9.4 Å apart. There, at one mean-value k-point, away from Γ, VASP relaxed 44 defect structures with PBEsol, and then, with r²SCAN, the best at each charge that the defect held. A relaxation stops, often at its first step in the second functional, once it is predicted to gain under 4 meV more in the first or 8 meV in the second, and that gain is counted. One that runs out of steps may have up to 50 meV left. The size correction (after Kumagai and Oba) uses a static permittivity of 6.2 to 10.6 by axis.", "The remaining notes are on the crystal's structure and ground state.", "The gap in r²SCAN is typically 20 to 30% too narrow, by our tests.", "With spin–orbit coupling a gap in r²SCAN is usually too narrow, so it needn't be nearer the real one than the gap without."], "caution": "Some of these results are doubtful; see the notes after them.", "structure": {"cell": {"a": 6.525, "b": 13.067, "c": 8.594, "beta": 104.74}, "sites": [["Na", "4e", 0.0351, 0.0886, 0.3704], ["Pb", "4e", 0.4107, 0.7112, 0.4442], ["B", "4e", 0.0449, 0.1516, 0.8535], ["B", "4e", 0.0806, 0.2455, 0.1178], ["B", "4e", 0.2934, 0.5516, 0.7538], ["B", "4e", 0.3349, 0.1129, 0.7257], ["B", "4e", 0.4105, 0.562, 0.1314], ["O", "4e", 0.0044, 0.6733, 0.4933], ["O", "4e", 0.0107, 0.7436, 0.7556], ["O", "4e", 0.0828, 0.5636, 0.7211], ["O", "4e", 0.2463, 0.1934, 0.6024], ["O", "4e", 0.267, 0.1287, 0.8706], ["O", "4e", 0.2722, 0.0139, 0.6492], ["O", "4e", 0.3334, 0.6526, 0.0731], ["O", "4e", 0.3715, 0.0426, 0.3181], ["O", "4e", 0.4309, 0.6264, 0.7312]], "relaxed_in": "r²SCAN", "starting_structure": "a measured one from the Crystallography Open Database"}, "values": {"host_band_gap_eV": 5.95, "stable_charges": [2, 1, 0, -2, -3], "transition_levels": [{"charges": "+2/+1", "above_valence_band_eV": 0.99, "below_conduction_band_eV": 4.95}, {"charges": "+1/0", "above_valence_band_eV": 4.23, "below_conduction_band_eV": 1.71}, {"charges": "0/-2", "above_valence_band_eV": 5.26, "below_conduction_band_eV": 0.69}, {"charges": "-2/-3", "above_valence_band_eV": 5.74, "below_conduction_band_eV": 0.2}]}, "ground_state": {"method": "r²SCAN", "program": "our DFT code", "energy_above_hull_meV_per_atom": 0, "magnetic_order": "none"}, "notes_on_the_results": {"notes": ["VASP then ran HSE06 on seven of the defect's structures and on the perfect cell, with the atoms held. Those are the states that were stable in r²SCAN or might become so, with any other spin that lay lowest in PBEsol but that neither of the two could hold, and the hybrid hasn't tested any other charge. The valence-band top is the perfect cell's highest level, moved by r²SCAN's step from its k-point to the true top, and the gap of 5.9 eV is HSE06's by our DFT code. These values leave out spin–orbit coupling, which narrows the ground state's gap by 0.43 eV.", "As the Fermi level rises through the gap, the defect's charge goes from +2 to +1, then 0, then −2, then −3. (+2/+1) lies 0.99 eV above the valence-band top and 4.95 eV below the conduction-band bottom. (+1/0) lies 4.23 eV above the valence-band top and 1.71 eV below the conduction-band bottom. (0/−2) lies 5.26 eV above the valence-band top and 0.69 eV below the conduction-band bottom. It takes more than one electron at once (negative U), and there the charge −1 lies 0.19 eV higher. (−2/−3) lies 5.74 eV above the valence-band top and 0.20 eV below the conduction-band bottom.", "Counting from the valence-band top, the study from r²SCAN's energies, in the same gap, has (+2/+1) at 1.58 eV; (+1/0) at 3.96 eV; (0/−2) at 5.14 eV; (−2/−3) at 5.58 eV.", "At a charge of +1, with four unpaired electrons and 96% of the atoms' spin on one Fe, it has 7 O at 2.16 to 2.68 Å and 1 B at 2.79 Å, where Na had 7 O at 2.38 to 2.70 Å and 1 B at 2.84 Å. At a charge of 0, with three unpaired electrons and 93% of the atoms' spin on one Fe, it has 5 O at 2.10 to 2.80 Å and 1 B at 2.93 Å, where Na had 7 O at 2.38 to 2.70 Å and 1 B at 2.84 Å (of which 3 O are now 2.85 to 3.82 Å away), and lies 1.1 Å off the site. At a charge of +2, with five unpaired electrons and 87% of the atoms' spin on one Fe, it has 7 O at 1.82 to 2.74 Å and 1 B at 2.72 Å, where Na had 7 O at 2.38 to 2.70 Å and 1 B at 2.84 Å, and one O atom has moved 0.9 Å towards the defect's site. At a charge of −2, with three unpaired electrons and 95% of the atoms' spin on one Fe, it has 3 O at 2.05 to 2.61 Å and 1 B at 2.08 Å, where Na had 7 O at 2.38 to 2.70 Å and 1 B at 2.84 Å (of which 1 B is now 4.08 Å away and 4 O are now 3.33 to 3.99 Å away), and lies 1.5 Å off the site, and one O atom has moved 1.4 Å off its site. At a charge of −3, with two unpaired electrons and 84% of the atoms' spin on one Fe, it has 1 B at 2.05 Å, 3 O at 2.10 to 2.79 Å and 2 Pb at 2.61 to 2.79 Å, where Na had 7 O at 2.38 to 2.70 Å and 1 B at 2.84 Å (of which 1 B is now 4.48 Å away and 4 O are now 3.65 to 4.50 Å away), and lies 2.0 Å off the site, and one O atom has moved 1.4 Å off its site.", "At a charge of +3 at least one starting structure didn't settle, or rearranged the whole cell, and is left out. Where Fe has a partly filled d or f shell, its levels are less sure, since its structures and spins come from semilocal functionals, and a hybrid too can misplace such a shell. That near the conduction-band bottom, and at so high a charge, (−2/−3) may not lie in the gap at all, given the error of the correction for the cell's size.", "These further numbers aren't settled. A state at a charge of +3 isn't counted, since a carrier is held only weakly or loosely, and a distortion that wasn't calculated might trap it. If it is counted, then by HSE06's own states, at +3, +2, +1, 0, −1, −2 and −3, the uncounted state at a charge of +3 misses being stable by 0.09 eV. The energy of so spread a hole depends on the cell. At its one k-point, the perfect crystal's highest filled level lies 0.02 eV below the valence-band top, and the hole gains up to 0.09 eV by exchange with itself.", "At a charge of −3 it has moved so far that it is really an interstitial beside a vacancy. Only the nearest neighbours are listed, so longer bonds may be left out.", "In the study in r²SCAN, the last electron at a charge of −2 and −3 is bound hardly more deeply, if at all, than one that traps itself in the perfect crystal, which gains 0.92 eV with its self-interaction avoided. So it may belong or pass to the host, and those charges may not be stable. In such a compound of Pb, HSE06's gap may be too wide as well as too narrow, and the levels' depths err with it.", "The remaining notes are on the crystal's structure and ground state.", "The ground state's band edges weren't searched for again with spin–orbit coupling, so its gap with that may be too wide."]}, "run_times": {"this_property": ["Our DFT code, r²SCAN single point (64 atoms, 20 k-points): 11 s on 16 vCPUs (AMD EPYC).", "Our DFT code, HSE06 single point with band energies (64 atoms, 8 k-points, bands at 1 k-point): 4.0 min on 32 vCPUs (AMD EPYC).", "Our DFT code, r²SCAN single point with band energies (64 atoms, 45 k-points, bands at 4 k-points): 17 s on 16 vCPUs (AMD EPYC).", "Our DFT code, r²SCAN DFPT Γ-point phonons, permittivity and Born charges with their ground state (64 atoms, 20 k-points, further k-points of its own for the field's response): 5.8 min on 16 vCPUs (AMD EPYC).", "pydefect, finite-size charge corrections, 56 runs: 2 to 4 s each on 4 vCPUs, summing to 2.6 min.", "Its runs, timed or not, include those on the perfect crystal, and the semilocal search for the defect's structures."]}}